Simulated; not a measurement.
{"formula": "AgPd2Se4", "space_group": "Fd-3m", "property": "orbital make-up of the electronic states", "method": {"name": "r²SCAN, with Löwdin's projections of the states", "program": "our DFT code", "known_error": "In our tests on 61 crystals, our DFT code and VASP agreed within 0.05 eV on a centre and 1 point on a share nine times in ten, but another choice of orbitals often changes a share by 10 to 60% of itself, and typically moves a centre by 0.1 eV, or by 0.3 for an early metal's d and 0.7 for a metal's p."}, "notes": ["Our DFT code projects the states on free atoms' orbitals, made orthogonal by Löwdin's method, and our own script averages over energy, so counts and shares are approximate.", "A shell's centre is the mean energy of the middle 80% of its filled states, over all its element's atoms, and its marks are the means around their 10% and 90% points. Its count includes its share of the bonds, so a formally empty shell has one too.", "Energies are from the Fermi level, and states are counted down to −12 eV, or −17 for Se 4p. A shell may have gaps between its marks, so its centre is a mean and needn't be a level. Weight in a distant band can pull a mark far out, and the centre too.", "Densities of states are of both spins, and are converged to about 5%, except beside narrow peaks and in dips. Those at the Fermi level are averaged over about 0.1 eV, so beside a steep edge they take in its tail.", "The rest of the states lies in shells that aren't named, such as most elements' outer s, or in no orbital, as between the atoms. Most metals' empty p shells aren't projected on, so their neighbours' counts and shares take in part of that weight.", "These states are calculated without spin–orbit coupling, which would split Se 4p."], "values": {"filled_shells": {"Ag 4d": {"electrons_per_atom": 9.7, "centre_eV": -4.38, "lower_mark_eV": -5.6, "upper_mark_eV": -2.8}, "Pd 4d": {"electrons_per_atom": 8.8, "centre_eV": -3.99, "lower_mark_eV": -5.7, "upper_mark_eV": -2.2}, "Se 4p": {"electrons_per_atom": 4.4, "centre_eV": -3.68, "lower_mark_eV": -6.0, "upper_mark_eV": -1.1}}, "states_at_the_fermi_level_per_eV_per_atom": 0.55, "mean_states_per_eV_per_atom_in_ranges_from_the_fermi_level": {"−1.5 to 0 eV": 0.36, "−0.3 to 0 eV": 0.39, "0 to 0.3 eV": 0.54, "0 to 1.5 eV": 0.67}, "shares_at_the_fermi_level_percent": {"Se 4p": 55, "Pd 4d": 31, "Ag 4d": 2, "the rest": 12}, "states_at_the_fermi_level_per_eV_per_atom_of_its_element": {"Ag 4d": 0.087, "Pd 4d": 0.6, "Se 4p": 0.53}}, "structure": {"origin_choice": 2, "cell": {"a": 10.755}, "sites": [["Ag", "8a", 0.125, 0.125, 0.125], ["Pd", "16d", 0.5, 0.5, 0.5], ["Se", "32e", 0.2646, 0.2646, 0.2646]], "relaxed_in": "r²SCAN", "starting_structure": "a calculated one from the Alexandria database"}, "ground_state": {"method": "r²SCAN", "program": "our DFT code", "energy_above_hull_meV_per_atom": 27, "magnetic_order": "none"}, "notes_on_the_results": {"notes": ["Within 1.5 eV of the Fermi level the density of states, per eV and atom and averaged over about 0.1 eV, is highest (0.87) at +0.85 eV. It stays above half of that from −0.13 to +1.33 eV. Within 1.5 eV of the Fermi level it is lowest (0.011) at the upper end of that range."]}, "run_times": {"this_property": ["Our DFT code, r²SCAN single point with density of states (14 atoms, 6×6×6 k-mesh, 11×11×11 k-mesh for the density of states): 17 s on 16 vCPUs (AMD EPYC)."]}}